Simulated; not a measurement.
{"material": "amorphous Hf₂Sc₂O₇ on GaN", "family": "amorphous insulators on GaN and silicon carbide", "design": {"channel": "GaN", "host": "Hf", "guest": "Sc", "share": 0.5, "nitrogen": 0}, "what": "one periodic stack of amorphous Hf₂Sc₂O₇ and GaN(0001), with two interfaces", "formula": "Ga120Hf20Sc20H18N120O79", "method": "Quenched from the melt with the learned potential PET-MAD, and partly relaxed in r²SCAN with the channel's inner planes held. The barriers use this stack's line-up, HSE06 edges for the channel, and dielectric-dependent PBE0 edges for the vibrating glass. The channel is two mirrored halves, whose backs are capped with hydrogen and face each other across a gap.", "check_against_measurements": {"summary": "Barriers for holes were compared with 18 photoemission values from three groups, mostly of simple oxides on GaN. A change of insulator within one group's values was 0.63 eV off, against 1.03 eV for predicting no change, but among the metal oxides alone it was hardly better than predicting no change. Barriers for electrons failed the same check (1.6 eV off, no better than no change), and oxynitrides, the interface's own dipole and the other properties are unchecked.", "properties": {"barrier for holes": {"bar": "missed, with an error in a change of 0.63 eV, where 0.5 was allowed and predicting no change gives 1.03", "least_change_taken_as_resolved": "0.65 eV"}}, "failed": {"barrier for electrons": "an error in a change of 1.63 eV, against a bar of 0.50 and 1.60 for predicting no change"}}, "known_limit": "Against 12 measured cases on GaN and SiC, ten of this method's conduction edges were within about 0.8 eV, as often high as low. MgO's was about 3 eV too low, and that of an oxide of Al and Ti 1.5 eV too high. So a change in the barrier for electrons between insulators was no better than predicting none.", "caveats": ["By our own rule, a cell is partly crystallised if its cations' strongest Bragg peak is over half a perfect crystal's. Glassy ones have 0.15 to 0.4 of it, and some lie between.", "The hybrid's gaps of these glasses can miss those of real films by about 2 eV either way. Silica's is 9.9 eV against a measured 8.9 (Afanas'ev and Stesmans, 2000), and MgO's barriers on GaN are 2.3 eV for holes and 0.1 for electrons, against a measured 1.2 and 2.8 (Supardan and colleagues, 2019)."], "against_photoemission": "This very pair wasn't compared. In the check's HfO₂ on GaN, the barrier for holes is 0.31 eV above the median of 2 series of measurements (whose values span 1.3 eV). This design may miss by another amount.", "quench_ps": 13.8, "partly_crystallised": false, "strongest_bragg_peak_of_the_cations": 0.225, "barriers_ev": {"electrons": 1.665, "holes": 1.261}, "r2scan_gap_at_one_k_point_ev": 2.408, "largest_force_left_ev_angstrom": 0.122, "structure_from_learned_potential": {"lattice_angstrom": [[9.567, 5.524, 0.0], [-9.567, 5.524, 0.0], [0.0, 0.0, 44.572]], "sites_fractional": [["Ga", 0.004, 0.5013, 0.6302], ["Ga", 0.1734, 0.8364, 0.6281], ["Ga", 0.0039, 0.0026, 0.6309], ["Ga", 0.1696, 0.3361, 0.6297], ["Ga", 0.3376, 0.6688, 0.6292], ["Ga", 0.3372, 0.164, 0.6299], ["Ga", 0.499, 0.4966, 0.6285], ["Ga", 0.6716, 0.8335, 0.6283], ["Ga", 0.5029, 0.0013, 0.6284], ["Ga", 0.6652, 0.334, 0.6314], ["Ga", 0.8389, 0.6681, 0.6284], ["Ga", 0.8358, 0.1679, 0.6287], ["N", 0.1701, 0.667, 0.6151], ["N", 0.3378, 0.0005, 0.614], ["N", 0.1713, 0.1692, 0.6162], ["N", 0.336, 0.5016, 0.6148], ["N", 0.5044, 0.8351, 0.6147], ["N", 0.5004, 0.3323, 0.615], ["N", 0.6688, 0.664, 0.6152], ["N", 0.8373, 0.0014, 0.6152], ["N", 0.6687, 0.1691, 0.6152], ["N", 0.8347, 0.4982, 0.6159], ["N", 0.0044, 0.8364, 0.6152], ["N", 0.003, 0.3351, 0.615], ["Ga", 0.167, 0.6663, 0.5712], ["Ga", 0.334, 0.0003, 0.5707], ["Ga", 0.1675, 0.1671, 0.5719], ["Ga", 0.3335, 0.5, 0.5711], ["Ga", 0.5004, 0.8336, 0.571], ["Ga", 0.5002, 0.3328, 0.5714], ["Ga", 0.6668, 0.666, 0.5711], ["Ga", 0.8343, 0.0004, 0.5713], ["Ga", 0.6669, 0.1674, 0.5714], ["Ga", 0.8332, 0.499, 0.5717], ["Ga", 0.0006, 0.8342, 0.5713], ["Ga", 0.0006, 0.3339, 0.5713], ["N", 0.0, 0.5, 0.5569], ["N", 0.1667, 0.8333, 0.5569], ["N", 0.0, 0.0, 0.5569], ["N", 0.1667, 0.3333, 0.5569], ["N", 0.3333, 0.6667, 0.5569], ["N", 0.3333, 0.1667, 0.5569], ["N", 0.5, 0.5, 0.5569], ["N", 0.6667, 0.8333, 0.5569], ["N", 0.5, 0.0, 0.5569], ["N", 0.6667, 0.3333, 0.5569], ["N", 0.8333, 0.6667, 0.5569], ["N", 0.8333, 0.1667, 0.5569], ["Ga", 0.0, 0.5, 0.513], ["Ga", 0.1667, 0.8333, 0.513], ["Ga", 0.0, 0.0, 0.513], ["Ga", 0.1667, 0.3333, 0.513], ["Ga", 0.3333, 0.6667, 0.513], ["Ga", 0.3333, 0.1667, 0.513], ["Ga", 0.5, 0.5, 0.513], ["Ga", 0.6667, 0.8333, 0.513], ["Ga", 0.5, 0.0, 0.513], ["Ga", 0.6667, 0.3333, 0.513], ["Ga", 0.8333, 0.6667, 0.513], ["Ga", 0.8333, 0.1667, 0.513], ["N", 0.1667, 0.6667, 0.4986], ["N", 0.3333, 1.0, 0.4986], ["N", 0.1667, 0.1667, 0.4986], ["N", 0.3333, 0.5, 0.4986], ["N", 0.5, 0.8333, 0.4986], ["N", 0.5, 0.3333, 0.4986], ["N", 0.6667, 0.6667, 0.4986], ["N", 0.8333, 1.0, 0.4986], ["N", 0.6667, 0.1667, 0.4986], ["N", 0.8333, 0.5, 0.4986], ["N", 0.0, 0.8333, 0.4986], ["N", 1.0, 0.3333, 0.4986], ["Ga", 0.1667, 0.6667, 0.4547], ["Ga", 0.3333, 1.0, 0.4547], ["Ga", 0.1667, 0.1667, 0.4547], ["Ga", 0.3333, 0.5, 0.4547], ["Ga", 0.5, 0.8333, 0.4547], ["Ga", 0.5, 0.3333, 0.4547], ["Ga", 0.6667, 0.6667, 0.4547], ["Ga", 0.8333, 1.0, 0.4547], ["Ga", 0.6667, 0.1667, 0.4547], ["Ga", 0.8333, 0.5, 0.4547], ["Ga", 0.0, 0.8333, 0.4547], ["Ga", 1.0, 0.3333, 0.4547], ["N", 0.0, 0.5, 0.4403], ["N", 0.1667, 0.8333, 0.4403], ["N", 0.0, 0.0, 0.4403], ["N", 0.1667, 0.3333, 0.4403], ["N", 0.3333, 0.6667, 0.4403], ["N", 0.3333, 0.1667, 0.4403], ["N", 0.5, 0.5, 0.4403], ["N", 0.6667, 0.8333, 0.4403], ["N", 0.5, 0.0, 0.4403], ["N", 0.6667, 0.3333, 0.4403], ["N", 0.8333, 0.6667, 0.4403], ["N", 0.8333, 0.1667, 0.4403], ["Ga", 0.0, 0.5, 0.3964], ["Ga", 0.1667, 0.8333, 0.3964], ["Ga", 0.0, 0.0, 0.3964], ["Ga", 0.1667, 0.3333, 0.3964], ["Ga", 0.3333, 0.6667, 0.3964], ["Ga", 0.3333, 0.1667, 0.3964], ["Ga", 0.5, 0.5, 0.3964], ["Ga", 0.6667, 0.8333, 0.3964], ["Ga", 0.5, 0.0, 0.3964], ["Ga", 0.6667, 0.3333, 0.3964], ["Ga", 0.8333, 0.6667, 0.3964], ["Ga", 0.8333, 0.1667, 0.3964], ["N", 0.1667, 0.6667, 0.3821], ["N", 0.3333, 1.0, 0.3821], ["N", 0.1667, 0.1667, 0.3821], ["N", 0.3333, 0.5, 0.3821], ["N", 0.5, 0.8333, 0.3821], ["N", 0.5, 0.3333, 0.3821], ["N", 0.6667, 0.6667, 0.3821], ["N", 0.8333, 1.0, 0.3821], ["N", 0.6667, 0.1667, 0.3821], ["N", 0.8333, 0.5, 0.3821], ["N", 0.0, 0.8333, 0.3821], ["N", 1.0, 0.3333, 0.3821], ["H", 0.3333, 1.0, 0.3592], ["H", 0.1667, 0.1667, 0.3592], ["H", 0.3333, 0.5, 0.3592], ["H", 0.5, 0.8333, 0.3592], ["H", 0.6667, 0.6667, 0.3592], ["H", 0.6667, 0.1667, 0.3592], ["H", 0.8333, 0.5, 0.3592], ["H", 0.0, 0.8333, 0.3592], ["H", 1.0, 0.3333, 0.3592], ["Ga", 0.9972, 0.5009, 0.0013], ["Ga", 0.1688, 0.8352, 0.0008], ["Ga", 0.9936, 0.9978, 0.999], ["Ga", 0.164, 0.3297, 0.9979], ["Ga", 0.328, 0.6649, 0.0012], ["Ga", 0.3302, 0.1631, 0.0017], ["Ga", 0.4945, 0.4977, 0.9988], ["Ga", 0.6578, 0.8274, 0.9999], ["Ga", 0.5, 0.9989, 0.0009], ["Ga", 0.6631, 0.3275, 0.9998], ["Ga", 0.8305, 0.6647, 0.9996], ["Ga", 0.8352, 0.1665, 0.0013], ["N", 0.1634, 0.6667, 0.0156], ["N", 0.3349, 0.0001, 0.0155], ["N", 0.1612, 0.1628, 0.014], ["N", 0.3279, 0.4961, 0.014], ["N", 0.4956, 0.8313, 0.0148], ["N", 0.4984, 0.333, 0.0138], ["N", 0.6622, 0.6624, 0.0139], ["N", 0.8264, 0.9949, 0.0144], ["N", 0.6673, 0.1645, 0.015], ["N", 0.8279, 0.4976, 0.0145], ["N", 0.9984, 0.8329, 0.0132], ["N", 0.0016, 0.3346, 0.0139], ["Ga", 0.1666, 0.6669, 0.0587], ["Ga", 0.3338, 1.0, 0.0588], ["Ga", 0.1656, 0.1664, 0.058], ["Ga", 0.3325, 0.4989, 0.0579], ["Ga", 0.4998, 0.8332, 0.0584], ["Ga", 0.5004, 0.334, 0.0579], ["Ga", 0.666, 0.6658, 0.0579], ["Ga", 0.8324, 0.999, 0.0581], ["Ga", 0.6669, 0.1666, 0.0585], ["Ga", 0.8325, 0.4998, 0.0582], ["Ga", 0.9998, 0.8335, 0.0577], ["Ga", 0.0011, 0.3338, 0.0581], ["N", 0.0, 0.5, 0.0726], ["N", 0.1667, 0.8333, 0.0726], ["N", 0.0, 0.0, 0.0726], ["N", 0.1667, 0.3333, 0.0726], ["N", 0.3333, 0.6667, 0.0726], ["N", 0.3333, 0.1667, 0.0726], ["N", 0.5, 0.5, 0.0726], ["N", 0.6667, 0.8333, 0.0726], ["N", 0.5, 0.0, 0.0726], ["N", 0.6667, 0.3333, 0.0726], ["N", 0.8333, 0.6667, 0.0726], ["N", 0.8333, 0.1667, 0.0726], ["Ga", 0.0, 0.5, 0.1165], ["Ga", 0.1667, 0.8333, 0.1165], ["Ga", 0.0, 0.0, 0.1165], ["Ga", 0.1667, 0.3333, 0.1165], ["Ga", 0.3333, 0.6667, 0.1165], ["Ga", 0.3333, 0.1667, 0.1165], ["Ga", 0.5, 0.5, 0.1165], ["Ga", 0.6667, 0.8333, 0.1165], ["Ga", 0.5, 0.0, 0.1165], ["Ga", 0.6667, 0.3333, 0.1165], ["Ga", 0.8333, 0.6667, 0.1165], ["Ga", 0.8333, 0.1667, 0.1165], ["N", 0.1667, 0.6667, 0.1309], ["N", 0.3333, 1.0, 0.1309], ["N", 0.1667, 0.1667, 0.1309], ["N", 0.3333, 0.5, 0.1309], ["N", 0.5, 0.8333, 0.1309], ["N", 0.5, 0.3333, 0.1309], ["N", 0.6667, 0.6667, 0.1309], ["N", 0.8333, 1.0, 0.1309], ["N", 0.6667, 0.1667, 0.1309], ["N", 0.8333, 0.5, 0.1309], ["N", 0.0, 0.8333, 0.1309], ["N", 1.0, 0.3333, 0.1309], ["Ga", 0.1667, 0.6667, 0.1748], ["Ga", 0.3333, 1.0, 0.1748], ["Ga", 0.1667, 0.1667, 0.1748], ["Ga", 0.3333, 0.5, 0.1748], ["Ga", 0.5, 0.8333, 0.1748], ["Ga", 0.5, 0.3333, 0.1748], ["Ga", 0.6667, 0.6667, 0.1748], ["Ga", 0.8333, 1.0, 0.1748], ["Ga", 0.6667, 0.1667, 0.1748], ["Ga", 0.8333, 0.5, 0.1748], ["Ga", 0.0, 0.8333, 0.1748], ["Ga", 1.0, 0.3333, 0.1748], ["N", 0.0, 0.5, 0.1892], ["N", 0.1667, 0.8333, 0.1892], ["N", 0.0, 0.0, 0.1892], ["N", 0.1667, 0.3333, 0.1892], ["N", 0.3333, 0.6667, 0.1892], ["N", 0.3333, 0.1667, 0.1892], ["N", 0.5, 0.5, 0.1892], ["N", 0.6667, 0.8333, 0.1892], ["N", 0.5, 0.0, 0.1892], ["N", 0.6667, 0.3333, 0.1892], ["N", 0.8333, 0.6667, 0.1892], ["N", 0.8333, 0.1667, 0.1892], ["Ga", 0.0, 0.5, 0.2331], ["Ga", 0.1667, 0.8333, 0.2331], ["Ga", 0.0, 0.0, 0.2331], ["Ga", 0.1667, 0.3333, 0.2331], ["Ga", 0.3333, 0.6667, 0.2331], ["Ga", 0.3333, 0.1667, 0.2331], ["Ga", 0.5, 0.5, 0.2331], ["Ga", 0.6667, 0.8333, 0.2331], ["Ga", 0.5, 0.0, 0.2331], ["Ga", 0.6667, 0.3333, 0.2331], ["Ga", 0.8333, 0.6667, 0.2331], ["Ga", 0.8333, 0.1667, 0.2331], ["N", 0.1667, 0.6667, 0.2474], ["N", 0.3333, 1.0, 0.2474], ["N", 0.1667, 0.1667, 0.2474], ["N", 0.3333, 0.5, 0.2474], ["N", 0.5, 0.8333, 0.2474], ["N", 0.5, 0.3333, 0.2474], ["N", 0.6667, 0.6667, 0.2474], ["N", 0.8333, 1.0, 0.2474], ["N", 0.6667, 0.1667, 0.2474], ["N", 0.8333, 0.5, 0.2474], ["N", 0.0, 0.8333, 0.2474], ["N", 1.0, 0.3333, 0.2474], ["H", 0.3333, 1.0, 0.2703], ["H", 0.1667, 0.1667, 0.2703], ["H", 0.3333, 0.5, 0.2703], ["H", 0.5, 0.8333, 0.2703], ["H", 0.6667, 0.6667, 0.2703], ["H", 0.6667, 0.1667, 0.2703], ["H", 0.8333, 0.5, 0.2703], ["H", 0.0, 0.8333, 0.2703], ["H", 1.0, 0.3333, 0.2703], ["O", 0.1722, 0.3676, 0.6708], ["O", 0.2649, 0.1294, 0.7221], ["O", 0.0687, 0.9487, 0.8521], ["Hf", 0.7057, 0.3605, 0.8181], ["O", 0.9075, 0.0837, 0.8368], ["Sc", 0.1383, 0.9969, 0.8924], ["O", 0.391, 0.4684, 0.9001], ["O", 0.5473, 0.3508, 0.849], ["Hf", 0.2487, 0.9191, 0.8058], ["O", 0.0318, 0.8905, 0.7969], ["O", 0.6775, 0.3123, 0.9589], ["O", 0.2618, 0.6247, 0.9065], ["Hf", 0.3278, 0.3031, 0.9327], ["O", 0.9881, 0.5836, 0.9037], ["Hf", 0.5256, 0.8425, 0.6942], ["O", 0.5092, 0.7291, 0.7734], ["Hf", 0.9159, 0.4117, 0.874], ["O", 0.1086, 0.5262, 0.853], ["Sc", 0.6065, 0.5784, 0.8736], ["O", 0.3548, 0.4325, 0.7837], ["Sc", 0.7076, 0.8728, 0.754], ["O", 0.6303, 0.48, 0.7245], ["O", 0.9331, 0.9414, 0.9025], ["O", 0.3575, 0.8393, 0.7195], ["O", 0.1452, 0.751, 0.7726], ["O", 0.5176, 0.0168, 0.9588], ["O", 0.7803, 0.3241, 0.9102], ["Hf", 0.956, 0.7715, 0.7578], ["O", 0.5575, 0.6918, 0.7197], ["O", 0.629, 0.7945, 0.9587], ["O", 0.6441, 0.7458, 0.9008], ["O", 0.0978, 0.8714, 0.7203], ["O", 0.5108, 0.9952, 0.6709], ["O", 0.5354, 0.0705, 0.8992], ["Sc", 0.6704, 0.1802, 0.6938], ["Hf", 0.0996, 0.1052, 0.8227], ["Hf", 0.2292, 0.4501, 0.8731], ["O", 0.517, 0.157, 0.7247], ["O", 0.2176, 0.8625, 0.9036], ["O", 0.7074, 0.2524, 0.8595], ["Hf", 0.3061, 0.9833, 0.702], ["O", 0.9544, 0.9909, 0.958], ["Sc", 0.4669, 0.7017, 0.8207], ["O", 0.8854, 0.5915, 0.7937], ["O", 0.0606, 0.1828, 0.7851], ["O", 0.8288, 0.3231, 0.7189], ["Hf", 0.539, 0.5405, 0.7587], ["Sc", 0.6682, 0.6395, 0.6903], ["O", 0.2854, 0.1204, 0.8095], ["Hf", 0.1865, 0.3618, 0.7567], ["Sc", 0.0135, 0.6844, 0.691], ["Sc", 0.5807, 0.2904, 0.8892], ["O", 0.9204, 0.6102, 0.7309], ["O", 0.0148, 0.5169, 0.672], ["Hf", 0.7908, 0.9311, 0.8692], ["Hf", 0.983, 0.1466, 0.9276], ["O", 0.3783, 0.178, 0.9052], ["O", 0.315, 0.6637, 0.9601], ["Hf", 0.691, 0.1455, 0.9336], ["Sc", 0.9885, 0.338, 0.6936], ["O", 0.2363, 0.5453, 0.7333], ["Hf", 0.5599, 0.0461, 0.8519], ["Sc", 0.5917, 0.0895, 0.7652], ["O", 0.6173, 0.9051, 0.8463], ["Sc", 0.331, 0.5089, 0.6946], ["Sc", 0.3633, 0.0165, 0.9337], ["Sc", 0.2365, 0.7327, 0.8681], ["O", 0.6592, 0.483, 0.9056], ["O", 0.7409, 0.7028, 0.7667], ["O", 0.8469, 0.6733, 0.6705], ["O", 0.8225, 0.6664, 0.9574], ["O", 0.3645, 0.657, 0.8583], ["O", 0.6677, 0.8152, 0.6696], ["O", 0.3522, 0.1419, 0.6705], ["O", 0.7376, 0.0351, 0.7808], ["O", 0.1563, 0.2925, 0.9561], ["O", 0.4033, 0.9311, 0.7788], ["Hf", 0.153, 0.6735, 0.9353], ["O", 0.8321, 0.5306, 0.85], ["O", 0.9953, 0.5311, 0.9606], ["O", 0.2195, 0.2975, 0.8427], ["O", 0.7879, 0.0629, 0.9053], ["O", 0.8371, 0.1882, 0.6699], ["O", 0.0448, 0.4021, 0.7766], ["O", 0.111, 0.7428, 0.8329], ["O", 0.5046, 0.5542, 0.834], ["O", 0.0355, 0.3326, 0.8937], ["O", 0.8999, 0.3571, 0.8254], ["O", 0.9036, 0.9194, 0.7389], ["Sc", 0.4531, 0.6458, 0.932], ["O", 0.332, 0.1568, 0.9603], ["Hf", 0.3157, 0.7292, 0.7593], ["Sc", 0.7697, 0.4287, 0.7451], ["O", 0.8542, 0.1761, 0.9593], ["O", 0.6444, 0.9861, 0.7258], ["O", 0.7572, 0.2895, 0.7769], ["O", 0.1571, 0.1827, 0.9057], ["O", 0.574, 0.1418, 0.8127], ["Sc", 0.0663, 0.5575, 0.8066], ["Hf", 0.92, 0.7224, 0.83], ["Hf", 0.8962, 0.2155, 0.7963], ["O", 0.204, 0.8498, 0.9599], ["O", 0.6363, 0.3186, 0.6724], ["O", 0.0586, 0.2333, 0.7235], ["O", 0.776, 0.7569, 0.8503], ["O", 0.3697, 0.4042, 0.7278], ["O", 0.0112, 0.016, 0.6715], ["Hf", 0.0613, 0.0544, 0.7127], ["O", 0.3668, 0.6785, 0.6705], ["O", 0.1871, 0.8406, 0.6694], ["Sc", 0.4601, 0.2998, 0.7027], ["O", 0.3562, 0.9232, 0.8445], ["Sc", 0.7928, 0.8098, 0.9365], ["Sc", 0.4142, 0.353, 0.8184], ["Sc", 0.8136, 0.4958, 0.9352], ["O", 0.4914, 0.4862, 0.6714], ["O", 0.4552, 0.485, 0.9574], ["O", 0.2748, 0.6442, 0.8014], ["O", 0.5874, 0.4121, 0.7872]]}, "structure_after_r2scan": {"lattice_angstrom": [[9.567, 5.524, 0.0], [-9.567, 5.524, 0.0], [0.0, 0.0, 44.572]], "sites_fractional": [["Ga", 0.0033, 0.5005, 0.6299], ["Ga", 0.1703, 0.8336, 0.6271], ["Ga", 0.0047, 0.0028, 0.6312], ["Ga", 0.1702, 0.3364, 0.6295], ["Ga", 0.3372, 0.6683, 0.6292], ["Ga", 0.3374, 0.1639, 0.6301], ["Ga", 0.4988, 0.4964, 0.6287], ["Ga", 0.6713, 0.8336, 0.6284], ["Ga", 0.5021, 0.0012, 0.6289], ["Ga", 0.6652, 0.3333, 0.6319], ["Ga", 0.8377, 0.6675, 0.6283], ["Ga", 0.8351, 0.167, 0.6286], ["N", 0.1697, 0.6656, 0.6148], ["N", 0.3365, 0.9992, 0.6141], ["N", 0.1716, 0.169, 0.6162], ["N", 0.3365, 0.502, 0.6147], ["N", 0.5042, 0.8354, 0.6149], ["N", 0.5008, 0.3322, 0.6152], ["N", 0.6681, 0.664, 0.6152], ["N", 0.8378, 0.0009, 0.6154], ["N", 0.6678, 0.1684, 0.6154], ["N", 0.8342, 0.4979, 0.6158], ["N", 0.0029, 0.8361, 0.615], ["N", 0.0026, 0.3343, 0.615], ["Ga", 0.167, 0.666, 0.5711], ["Ga", 0.3342, 0.0004, 0.5708], ["Ga", 0.1675, 0.167, 0.572], ["Ga", 0.3336, 0.5002, 0.5712], ["Ga", 0.5003, 0.8338, 0.5712], ["Ga", 0.5003, 0.3329, 0.5716], ["Ga", 0.6666, 0.666, 0.5712], ["Ga", 0.8344, 0.0004, 0.5715], ["Ga", 0.6667, 0.1674, 0.5716], ["Ga", 0.833, 0.4988, 0.5718], ["Ga", 0.0002, 0.8343, 0.5712], ["Ga", 0.0006, 0.3338, 0.5714], ["N", 0.0, 0.5, 0.5569], ["N", 0.1667, 0.8333, 0.5569], ["N", 0.0, 0.0, 0.5569], ["N", 0.1667, 0.3333, 0.5569], ["N", 0.3333, 0.6667, 0.5569], ["N", 0.3333, 0.1667, 0.5569], ["N", 0.5, 0.5, 0.5569], ["N", 0.6667, 0.8333, 0.5569], ["N", 0.5, 0.0, 0.5569], ["N", 0.6667, 0.3333, 0.5569], ["N", 0.8333, 0.6667, 0.5569], ["N", 0.8333, 0.1667, 0.5569], ["Ga", 0.0, 0.5, 0.513], ["Ga", 0.1667, 0.8333, 0.513], ["Ga", 0.0, 0.0, 0.513], ["Ga", 0.1667, 0.3333, 0.513], ["Ga", 0.3333, 0.6667, 0.513], ["Ga", 0.3333, 0.1667, 0.513], ["Ga", 0.5, 0.5, 0.513], ["Ga", 0.6667, 0.8333, 0.513], ["Ga", 0.5, 0.0, 0.513], ["Ga", 0.6667, 0.3333, 0.513], ["Ga", 0.8333, 0.6667, 0.513], ["Ga", 0.8333, 0.1667, 0.513], ["N", 0.1667, 0.6667, 0.4986], ["N", 0.3333, 1.0, 0.4986], ["N", 0.1667, 0.1667, 0.4986], ["N", 0.3333, 0.5, 0.4986], ["N", 0.5, 0.8333, 0.4986], ["N", 0.5, 0.3333, 0.4986], ["N", 0.6667, 0.6667, 0.4986], ["N", 0.8333, 1.0, 0.4986], ["N", 0.6667, 0.1667, 0.4986], ["N", 0.8333, 0.5, 0.4986], ["N", 0.0, 0.8333, 0.4986], ["N", 1.0, 0.3333, 0.4986], ["Ga", 0.1667, 0.6667, 0.4547], ["Ga", 0.3333, 1.0, 0.4547], ["Ga", 0.1667, 0.1667, 0.4547], ["Ga", 0.3333, 0.5, 0.4547], ["Ga", 0.5, 0.8333, 0.4547], ["Ga", 0.5, 0.3333, 0.4547], ["Ga", 0.6667, 0.6667, 0.4547], ["Ga", 0.8333, 1.0, 0.4547], ["Ga", 0.6667, 0.1667, 0.4547], ["Ga", 0.8333, 0.5, 0.4547], ["Ga", 0.0, 0.8333, 0.4547], ["Ga", 1.0, 0.3333, 0.4547], ["N", 0.0, 0.5, 0.4403], ["N", 0.1667, 0.8333, 0.4403], ["N", 0.0, 0.0, 0.4403], ["N", 0.1667, 0.3333, 0.4403], ["N", 0.3333, 0.6667, 0.4403], ["N", 0.3333, 0.1667, 0.4403], ["N", 0.5, 0.5, 0.4403], ["N", 0.6667, 0.8333, 0.4403], ["N", 0.5, 0.0, 0.4403], ["N", 0.6667, 0.3333, 0.4403], ["N", 0.8333, 0.6667, 0.4403], ["N", 0.8333, 0.1667, 0.4403], ["Ga", 0.0, 0.5, 0.3964], ["Ga", 0.1667, 0.8333, 0.3964], ["Ga", 0.0, 0.0, 0.3964], ["Ga", 0.1667, 0.3333, 0.3964], ["Ga", 0.3333, 0.6667, 0.3964], ["Ga", 0.3333, 0.1667, 0.3964], ["Ga", 0.5, 0.5, 0.3964], ["Ga", 0.6667, 0.8333, 0.3964], ["Ga", 0.5, 0.0, 0.3964], ["Ga", 0.6667, 0.3333, 0.3964], ["Ga", 0.8333, 0.6667, 0.3964], ["Ga", 0.8333, 0.1667, 0.3964], ["N", 0.1667, 0.6667, 0.3821], ["N", 0.3333, 1.0, 0.3821], ["N", 0.1667, 0.1667, 0.3821], ["N", 0.3333, 0.5, 0.3821], ["N", 0.5, 0.8333, 0.3821], ["N", 0.5, 0.3333, 0.3821], ["N", 0.6667, 0.6667, 0.3821], ["N", 0.8333, 1.0, 0.3821], ["N", 0.6667, 0.1667, 0.3821], ["N", 0.8333, 0.5, 0.3821], ["N", 0.0, 0.8333, 0.3821], ["N", 1.0, 0.3333, 0.3821], ["H", 0.3333, 1.0, 0.3592], ["H", 0.1667, 0.1667, 0.3592], ["H", 0.3333, 0.5, 0.3592], ["H", 0.5, 0.8333, 0.3592], ["H", 0.6667, 0.6667, 0.3592], ["H", 0.6667, 0.1667, 0.3592], ["H", 0.8333, 0.5, 0.3592], ["H", 0.0, 0.8333, 0.3592], ["H", 1.0, 0.3333, 0.3592], ["Ga", 0.9975, 0.5026, 0.0012], ["Ga", 0.1694, 0.837, 0.0007], ["Ga", 0.9939, 0.9997, 0.9989], ["Ga", 0.1647, 0.3314, 0.998], ["Ga", 0.3282, 0.6662, 0.001], ["Ga", 0.3307, 0.1651, 0.0015], ["Ga", 0.495, 0.4998, 0.9988], ["Ga", 0.6581, 0.8294, 0.9999], ["Ga", 0.5005, 0.0008, 0.0007], ["Ga", 0.6635, 0.3295, 1.0], ["Ga", 0.8308, 0.6669, 0.9997], ["Ga", 0.8352, 0.1681, 0.0012], ["N", 0.1638, 0.6684, 0.0155], ["N", 0.3355, 0.0021, 0.0153], ["N", 0.1617, 0.1644, 0.014], ["N", 0.3284, 0.4978, 0.0141], ["N", 0.4957, 0.8329, 0.0147], ["N", 0.4986, 0.3347, 0.0138], ["N", 0.6627, 0.6644, 0.014], ["N", 0.827, 0.9969, 0.0144], ["N", 0.6677, 0.1661, 0.015], ["N", 0.8286, 0.4996, 0.0145], ["N", 0.9991, 0.8349, 0.0133], ["N", 0.0019, 0.3362, 0.0139], ["Ga", 0.1666, 0.6671, 0.0586], ["Ga", 0.3339, 0.0002, 0.0587], ["Ga", 0.1655, 0.1664, 0.0579], ["Ga", 0.3324, 0.4992, 0.0578], ["Ga", 0.4997, 0.8335, 0.0583], ["Ga", 0.5004, 0.3343, 0.0579], ["Ga", 0.6659, 0.666, 0.0579], ["Ga", 0.8323, 0.9992, 0.0581], ["Ga", 0.6668, 0.1666, 0.0584], ["Ga", 0.8325, 0.5001, 0.0581], ["Ga", 0.9999, 0.8337, 0.0577], ["Ga", 0.0012, 0.3341, 0.058], ["N", 0.0, 0.5, 0.0726], ["N", 0.1667, 0.8333, 0.0726], ["N", 0.0, 0.0, 0.0726], ["N", 0.1667, 0.3333, 0.0726], ["N", 0.3333, 0.6667, 0.0726], ["N", 0.3333, 0.1667, 0.0726], ["N", 0.5, 0.5, 0.0726], ["N", 0.6667, 0.8333, 0.0726], ["N", 0.5, 0.0, 0.0726], ["N", 0.6667, 0.3333, 0.0726], ["N", 0.8333, 0.6667, 0.0726], ["N", 0.8333, 0.1667, 0.0726], ["Ga", 0.0, 0.5, 0.1165], ["Ga", 0.1667, 0.8333, 0.1165], ["Ga", 0.0, 0.0, 0.1165], ["Ga", 0.1667, 0.3333, 0.1165], ["Ga", 0.3333, 0.6667, 0.1165], ["Ga", 0.3333, 0.1667, 0.1165], ["Ga", 0.5, 0.5, 0.1165], ["Ga", 0.6667, 0.8333, 0.1165], ["Ga", 0.5, 0.0, 0.1165], ["Ga", 0.6667, 0.3333, 0.1165], ["Ga", 0.8333, 0.6667, 0.1165], ["Ga", 0.8333, 0.1667, 0.1165], ["N", 0.1667, 0.6667, 0.1309], ["N", 0.3333, 1.0, 0.1309], ["N", 0.1667, 0.1667, 0.1309], ["N", 0.3333, 0.5, 0.1309], ["N", 0.5, 0.8333, 0.1309], ["N", 0.5, 0.3333, 0.1309], ["N", 0.6667, 0.6667, 0.1309], ["N", 0.8333, 1.0, 0.1309], ["N", 0.6667, 0.1667, 0.1309], ["N", 0.8333, 0.5, 0.1309], ["N", 0.0, 0.8333, 0.1309], ["N", 1.0, 0.3333, 0.1309], ["Ga", 0.1667, 0.6667, 0.1748], ["Ga", 0.3333, 1.0, 0.1748], ["Ga", 0.1667, 0.1667, 0.1748], ["Ga", 0.3333, 0.5, 0.1748], ["Ga", 0.5, 0.8333, 0.1748], ["Ga", 0.5, 0.3333, 0.1748], ["Ga", 0.6667, 0.6667, 0.1748], ["Ga", 0.8333, 1.0, 0.1748], ["Ga", 0.6667, 0.1667, 0.1748], ["Ga", 0.8333, 0.5, 0.1748], ["Ga", 0.0, 0.8333, 0.1748], ["Ga", 1.0, 0.3333, 0.1748], ["N", 0.0, 0.5, 0.1892], ["N", 0.1667, 0.8333, 0.1892], ["N", 0.0, 0.0, 0.1892], ["N", 0.1667, 0.3333, 0.1892], ["N", 0.3333, 0.6667, 0.1892], ["N", 0.3333, 0.1667, 0.1892], ["N", 0.5, 0.5, 0.1892], ["N", 0.6667, 0.8333, 0.1892], ["N", 0.5, 0.0, 0.1892], ["N", 0.6667, 0.3333, 0.1892], ["N", 0.8333, 0.6667, 0.1892], ["N", 0.8333, 0.1667, 0.1892], ["Ga", 0.0, 0.5, 0.2331], ["Ga", 0.1667, 0.8333, 0.2331], ["Ga", 0.0, 0.0, 0.2331], ["Ga", 0.1667, 0.3333, 0.2331], ["Ga", 0.3333, 0.6667, 0.2331], ["Ga", 0.3333, 0.1667, 0.2331], ["Ga", 0.5, 0.5, 0.2331], ["Ga", 0.6667, 0.8333, 0.2331], ["Ga", 0.5, 0.0, 0.2331], ["Ga", 0.6667, 0.3333, 0.2331], ["Ga", 0.8333, 0.6667, 0.2331], ["Ga", 0.8333, 0.1667, 0.2331], ["N", 0.1667, 0.6667, 0.2474], ["N", 0.3333, 1.0, 0.2474], ["N", 0.1667, 0.1667, 0.2474], ["N", 0.3333, 0.5, 0.2474], ["N", 0.5, 0.8333, 0.2474], ["N", 0.5, 0.3333, 0.2474], ["N", 0.6667, 0.6667, 0.2474], ["N", 0.8333, 1.0, 0.2474], ["N", 0.6667, 0.1667, 0.2474], ["N", 0.8333, 0.5, 0.2474], ["N", 0.0, 0.8333, 0.2474], ["N", 1.0, 0.3333, 0.2474], ["H", 0.3333, 1.0, 0.2703], ["H", 0.1667, 0.1667, 0.2703], ["H", 0.3333, 0.5, 0.2703], ["H", 0.5, 0.8333, 0.2703], ["H", 0.6667, 0.6667, 0.2703], ["H", 0.6667, 0.1667, 0.2703], ["H", 0.8333, 0.5, 0.2703], ["H", 0.0, 0.8333, 0.2703], ["H", 1.0, 0.3333, 0.2703], ["O", 0.1764, 0.3695, 0.6703], ["O", 0.2701, 0.1197, 0.7223], ["O", 0.0661, 0.9554, 0.8524], ["Hf", 0.7103, 0.3719, 0.8179], ["O", 0.9096, 0.093, 0.8368], ["Sc", 0.1396, 0.0029, 0.8925], ["O", 0.3902, 0.4739, 0.9004], ["O", 0.5484, 0.3566, 0.8487], ["Hf", 0.2488, 0.9248, 0.8055], ["O", 0.0331, 0.8952, 0.7969], ["O", 0.6782, 0.3158, 0.9591], ["O", 0.2622, 0.6311, 0.9063], ["Hf", 0.3296, 0.3081, 0.9326], ["O", 0.9864, 0.5893, 0.9043], ["Hf", 0.5232, 0.841, 0.6944], ["O", 0.511, 0.7413, 0.7735], ["Hf", 0.917, 0.4192, 0.8743], ["O", 0.1105, 0.5349, 0.8535], ["Sc", 0.6096, 0.5858, 0.8734], ["O", 0.3568, 0.4426, 0.7838], ["Sc", 0.7097, 0.8803, 0.7542], ["O", 0.6277, 0.4873, 0.7238], ["O", 0.9344, 0.9473, 0.9026], ["O", 0.3554, 0.8417, 0.7193], ["O", 0.1428, 0.7503, 0.7727], ["O", 0.5185, 0.021, 0.9588], ["O", 0.7797, 0.3292, 0.9102], ["Hf", 0.9514, 0.7666, 0.7584], ["O", 0.5507, 0.6909, 0.7194], ["O", 0.6301, 0.7984, 0.9589], ["O", 0.6448, 0.7508, 0.9011], ["O", 0.0919, 0.863, 0.7197], ["O", 0.5063, 0.9951, 0.6715], ["O", 0.5364, 0.0757, 0.8992], ["Sc", 0.6751, 0.1773, 0.6947], ["Hf", 0.1012, 0.1121, 0.8226], ["Hf", 0.2308, 0.4579, 0.8731], ["O", 0.5588, 0.2029, 0.7293], ["O", 0.2189, 0.869, 0.9031], ["O", 0.7099, 0.2604, 0.8594], ["Hf", 0.2926, 0.9685, 0.6994], ["O", 0.9562, 0.9948, 0.958], ["Sc", 0.4712, 0.7109, 0.821], ["O", 0.8866, 0.6017, 0.7954], ["O", 0.0623, 0.1884, 0.7851], ["O", 0.8396, 0.3213, 0.7185], ["Hf", 0.5405, 0.5437, 0.7588], ["Sc", 0.6676, 0.6413, 0.6907], ["O", 0.2859, 0.1261, 0.8096], ["Hf", 0.1882, 0.3659, 0.7569], ["Sc", 0.0029, 0.6726, 0.6917], ["Sc", 0.5807, 0.2964, 0.8889], ["O", 0.9059, 0.6033, 0.7313], ["O", 0.0114, 0.5118, 0.6716], ["Hf", 0.7941, 0.9399, 0.8692], ["Hf", 0.9848, 0.1526, 0.9277], ["O", 0.3783, 0.1824, 0.905], ["O", 0.3148, 0.6654, 0.96], ["Hf", 0.6919, 0.1508, 0.9335], ["Sc", 0.9918, 0.3331, 0.6927], ["O", 0.2411, 0.5505, 0.7338], ["Hf", 0.5629, 0.054, 0.852], ["Sc", 0.595, 0.0986, 0.7668], ["O", 0.6196, 0.9127, 0.8465], ["Sc", 0.3335, 0.5096, 0.6951], ["Sc", 0.3643, 0.0207, 0.9336], ["Sc", 0.2415, 0.7418, 0.8678], ["O", 0.6566, 0.4861, 0.9061], ["O", 0.7376, 0.7072, 0.7671], ["O", 0.8429, 0.67, 0.6702], ["O", 0.823, 0.6706, 0.9577], ["O", 0.3686, 0.6637, 0.8586], ["O", 0.6664, 0.8167, 0.6697], ["O", 0.3538, 0.1409, 0.6705], ["O", 0.7436, 0.0451, 0.7804], ["O", 0.1586, 0.2973, 0.9562], ["O", 0.4019, 0.9403, 0.7779], ["Hf", 0.1525, 0.6762, 0.9353], ["O", 0.8326, 0.5391, 0.8511], ["O", 0.9957, 0.533, 0.9606], ["O", 0.221, 0.3046, 0.8425], ["O", 0.79, 0.0694, 0.905], ["O", 0.8363, 0.1831, 0.6696], ["O", 0.0507, 0.4102, 0.7776], ["O", 0.1137, 0.7517, 0.8337], ["O", 0.5067, 0.5605, 0.834], ["O", 0.0372, 0.3399, 0.8939], ["O", 0.9034, 0.3675, 0.8259], ["O", 0.904, 0.9196, 0.7388], ["Sc", 0.4551, 0.6502, 0.932], ["O", 0.3335, 0.1612, 0.9602], ["Hf", 0.3178, 0.7344, 0.7599], ["Sc", 0.7523, 0.4085, 0.7419], ["O", 0.8538, 0.1791, 0.9593], ["O", 0.642, 0.9892, 0.7254], ["O", 0.7648, 0.3004, 0.7775], ["O", 0.1582, 0.188, 0.9058], ["O", 0.5802, 0.1503, 0.8126], ["Sc", 0.0684, 0.5665, 0.8068], ["Hf", 0.9234, 0.732, 0.8312], ["Hf", 0.8997, 0.2247, 0.7969], ["O", 0.2047, 0.8527, 0.9599], ["O", 0.6385, 0.3151, 0.6728], ["O", 0.066, 0.2343, 0.7232], ["O", 0.7763, 0.7645, 0.8507], ["O", 0.3668, 0.3995, 0.728], ["O", 0.0188, 0.0174, 0.672], ["Hf", 0.0648, 0.0532, 0.7134], ["O", 0.3656, 0.6784, 0.6705], ["O", 0.1748, 0.8294, 0.6684], ["Sc", 0.4614, 0.298, 0.7036], ["O", 0.361, 0.9321, 0.8436], ["Sc", 0.7941, 0.8148, 0.9364], ["Sc", 0.4147, 0.3592, 0.8183], ["Sc", 0.8127, 0.4995, 0.9354], ["O", 0.4927, 0.4878, 0.6713], ["O", 0.4573, 0.489, 0.9576], ["O", 0.2787, 0.658, 0.8026], ["O", 0.5873, 0.417, 0.787]]}, "definitions": "The barrier for holes is the channel's valence edge less the insulator's, and that for electrons is the insulator's conduction edge less the channel's. By our own rule, the glass's valence edge passes over one filled level for every 20 anions, which in oxides usually puts it 0.2 to 0.7 eV under the highest, and with nitrogen can put it further. Its conduction edge passes over up to as many empty levels that are spread over fewer than ten atoms.", "run_times": ["r²SCAN and HSE06 on the channel's crystal (4 atoms): 11 s on 16 vCPUs (Intel Xeon).", "melt, quench and vibrations of the glass with PET-MAD, 6 runs (99 atoms): 1,914 to 2,050 s each on 4 vCPUs (AMD EPYC).", "r²SCAN relaxation of the glass in the DFT code, 6 runs (99 atoms): 105 to 473 s each on 16 vCPUs (AMD EPYC, Intel Xeon).", "levels of the glass in the DFT code, once with HSE06 and twice with dielectric-dependent PBE0, 6 runs (99 atoms): 345 to 867 s each on 16 vCPUs (AMD EPYC, Intel Xeon).", "melt and quench of the insulator on the channel with PET-MAD, 10 runs (287 atoms): 755 to 1,766 s each on 16 vCPUs (AMD EPYC, Intel Xeon).", "r²SCAN relaxation of the stack in the DFT code, 10 runs (377 atoms): 460 to 949 s each on 16 vCPUs (AMD EPYC, Intel Xeon)."]}